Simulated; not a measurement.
{"formula": "Ca5Bi3F", "space_group": "I4/mcm", "property": "doping limits", "method": {"name": "r²SCAN+rVV10 supercells of the charged native defects, at one k-point, corrected for their size, and set against HSE06's band edges", "program": "VASP 6.6.1, with our DFT code for the band edges and the permittivity, and pydefect 0.10.1 for the correction", "known_error": "Where two crystals' limits differed by 0.75 eV or more, the one with the lower value had reached the higher measured carrier density in 26 of 26 p-type pairs, mostly against three oxides, and 36 of 47 n-type ones, and in wide gaps the limits can be too hopeful by 0.7 eV or more."}, "notes": ["A limit is the Fermi level at which the first of these native defects costs nothing, and says nothing of whether a dopant dissolves or is shallow. The growth may be as rich in F as the element is at 0 K, and isn't limited by the hot gas.", "The remaining notes are on the crystal's structure and ground state.", "Without spin–orbit coupling, the gap in r²SCAN+rVV10 of a compound of Pb, Bi or Po can be far wider than the real one, as it is in PbTe and Bi₂Te₃.", "With spin–orbit coupling a gap in r²SCAN+rVV10 is usually too narrow, so it needn't be nearer the real one than the gap without."], "structure": {"cell": {"a": 8.601, "c": 13.937}, "sites": [["Ca", "4c", 0, 0, 0], ["Ca", "16l", 0.1466, 0.6466, 0.1421], ["Bi", "4a", 0, 0, 0.25], ["Bi", "8h", 0.3429, 0.8429, 0], ["F", "4b", 0, 0.5, 0.25]], "relaxed_in": "r²SCAN+rVV10", "starting_structure": "a guess, made by putting other elements into another crystal's structure, and relaxing or resizing it with learned potentials"}, "values": {"host_band_gap_eV": 0.42, "p_type_limit_above_valence_band_eV": -0.95, "n_type_limit_below_conduction_band_eV": -0.61, "growth_for_these_limits": "the best for each doping"}, "ground_state": {"method": "r²SCAN+rVV10", "program": "our DFT code", "energy_above_hull_meV_per_atom": 0, "magnetic_order": "none"}, "notes_on_the_results": {"notes": ["The limits are from vacancies of Ca, Bi and F; interstitial Ca, Bi and F; the antisites F on Bi, F on Ca, Bi on Ca, Ca on F, Ca on Bi and Bi on F. Net charges are in brackets, with any spin. With its electrons paired, each is taken at its usual charges, or, if it has none, at growing charges of both signs, up to one that is too great for it, and beyond 4 only as far as its ions' full charges lead. Unpaired electrons are tried where one of those states has a level for them. A listed state needn't be the defect's stable one anywhere in the gap, and at a high charge may include carriers that the host traps beside it. The supercell has 72 atoms, and its images lie 12.2 Å apart. There, at one mean-value k-point, away from Γ, VASP relaxed 138 defect structures with PBEsol, and then, with r²SCAN+rVV10, each defect's best at each charge that it held. A relaxation stops, often at its first step in the second functional, once it is predicted to gain under 4 meV more in the first or 8 meV in the second, and that gain is counted. One that runs out of steps may have up to 50 meV left. The size correction (after Kumagai and Oba) uses a static permittivity of 18 to 25 by axis, from our DFT code's perturbation theory with r²SCAN. That functional gives this crystal a direct gap of only 0.48 eV, so the permittivity is a rough one, from a coarse k-mesh that avoids the points of high symmetry.", "Aligned by the mean electrostatic potential, HSE06's valence-band top lies 0.10 eV below r²SCAN+rVV10's, and its conduction-band bottom 0.09 eV below r²SCAN+rVV10's, whose gap is 0.41 eV with the supercell's settings. Spin–orbit coupling is left out, and may narrow that gap by up to about 1 eV. The chemical potentials are bounded by the crystal's competing phases, calculated in our DFT code with r²SCAN+rVV10 at 0 K. Any lower form of its own formula is ignored.", "p-type limit: −0.95 eV, counted from the valence-band top into the gap, and so inside the band. Only with the Fermi level there would the Bi vacancy (3+) cost nothing. This is in the growth that favours p-type doping most, with chemical potentials, counted from the elements at 0 K, of −1.57 eV for Ca, −0.33 eV for Bi and −5.70 eV for F, in equilibrium with solid Ca₅Bi₄ from our own calculations and solid Ca₂BiF₂ from Alexandria. The limit depends on how stable solid Ca₅Bi₄ and solid Ca₂BiF₂ really are, for which only a predicted structure was used.", "In that growth, with the Fermi level at the valence-band top, the formation energies, in the order in which the donors would pin it, are 2.86 eV for the Bi vacancy (3+), 2.00 eV for F on Bi (2+), 2.34 eV for the Bi vacancy (2+, spin 1/2), 1.29 eV for Bi on Ca (+), 4.10 eV for interstitial Bi (3+), 1.69 eV for the F vacancy (+), 5.28 eV for Ca on Bi (3+), 4.12 eV for interstitial Bi (2+, spin 1/2), 4.28 eV for interstitial Ca (2+), 2.31 eV for interstitial Bi (+), 2.38 eV for F on Bi (+, spin 1/2), 2.39 eV for the Bi vacancy (+), 4.97 eV for Ca on F (2+, spin 1/2), 5.25 eV for Ca on Bi (2+, spin 1/2), 3.77 eV for F on Ca (+), 4.06 eV for interstitial Ca (+, spin 1/2), 4.90 eV for Ca on F (+, spin 1) and 5.20 eV for Ca on Bi (+, spin 1). Where a defect costs more at a greater charge, by these energies it never takes that charge with the Fermi level in the gap. Around the Bi vacancy (3+), its 8 nearest Ca (at first 3.10 to 3.28 Å away) move about 0.2 Å outwards.", "n-type limit: −0.61 eV, counted from the conduction-band bottom into the gap, and so inside the band. Only with the Fermi level there would the F vacancy (−) and the Ca vacancy (2−) cost nothing. This is in the growth that favours n-type doping most, with chemical potentials, counted from the elements at 0 K, of −0.53 eV for Ca, −1.91 eV for Bi and −6.17 eV for F, in equilibrium with solid CaF₂ from the Materials Project.", "In that growth, with the Fermi level at the conduction-band bottom, the formation energies, in the order in which the acceptors would pin it, are 0.61 eV for the F vacancy (−), 1.22 eV for the Ca vacancy (2−), 1.96 eV for F on Ca (3−), 0.72 eV for interstitial F (−), 3.80 eV for Bi on Ca (3−), 2.77 eV for F on Ca (2−, spin 1/2), 4.62 eV for Ca on F (3−), 3.37 eV for Bi on F (2−), 3.82 eV for Bi on Ca (2−, spin 1/2), 4.01 eV for Ca on F (2−, spin 1/2), 3.11 eV for interstitial Bi (−), 3.37 eV for Ca on Bi (−), 3.45 eV for F on Ca (−), 3.50 eV for Ca on F (−, spin 1), 3.51 eV for Bi on F (−, spin 1/2) and 3.81 eV for Bi on Ca (−). Where a defect costs more at a greater charge, by these energies it never takes that charge with the Fermi level in the gap. Around the F vacancy (−), its 4 nearest Ca (at first 2.33 Å away) move by under 0.05 Å on average.", "Interstitial F (+), F on Ca (3+), F on Ca (2+), Bi on Ca (3+), Bi on Ca (2+), Ca on F (3+), Ca on Bi (5+) and Ca on Bi (4+) are left out, since each doesn't hold that charge here, and takes electrons from the valence band or from distant atoms. The Bi vacancy (3−), the Bi vacancy (−), the Bi vacancy (2−), interstitial Bi (3−), interstitial Bi (2−), Bi on Ca (5−), Bi on Ca (4−), Ca on Bi (3−) and Ca on Bi (2−) are left out, since each doesn't hold that charge here, and gives electrons to the conduction band or to distant atoms. Whether a defect holds a charge was tested only in PBEsol or r²SCAN, so a state that is left out might be held with the Fermi level between r²SCAN's band edge and HSE06's. The p-type limit lies beyond r²SCAN's own band edge, so such a state could pin the Fermi level sooner. A hole or an electron in a wide orbital that is made of a band's own states is taken to move with that band's edge from r²SCAN to HSE06. The formation energies above include that change, which is 0.20 eV for the F vacancy (+), 0.20 eV for interstitial Bi (+), 0.20 eV for F on Ca (+), 0.10 eV for Ca on Bi (2+, spin 1/2), 0.20 eV for F on Ca (−), −0.09 eV for Ca on F (−, spin 1), −0.18 eV for Ca on F (3−) and −0.18 eV for Ca on Bi (−). Far inside a band, a charge state that wasn't calculated can form first. So may one that the defect doesn't hold at the band's edge. Such a limit can therefore be too hopeful, by up to about 1 eV."]}, "run_times": {"this_property": ["Our DFT code, r²SCAN single point, 2 runs (18 atoms): 12 s (16 k-points) and 19 s (75 k-points) on 4 vCPUs (AMD EPYC).", "Our DFT code, r²SCAN single point with band energies (18 atoms, 75 k-points, bands at 49 k-points): 19 s on 16 vCPUs (AMD EPYC).", "Our DFT code, r²SCAN single point with band energies (18 atoms, 75 k-points, bands at 3 k-points): 18 s on 4 vCPUs (AMD EPYC).", "Our DFT code, HSE06 single point with band energies (18 atoms, 32 k-points, bands at 1 k-point): 2.6 min on 16 vCPUs (AMD EPYC).", "Our DFT code, r²SCAN single point with band energies (18 atoms, 75 k-points, bands at 4 k-points): 16 s on 4 vCPUs (AMD EPYC).", "Our DFT code, r²SCAN DFPT permittivity and Born charges with their ground state (18 atoms, 16 k-points): 2.9 min on 16 vCPUs (AMD EPYC).", "Our DFT code, r²SCAN DFPT Γ-point phonons with their ground state (18 atoms, 16 k-points): 18 min on 16 vCPUs (AMD EPYC).", "pydefect, finite-size charge corrections, 175 runs: 2 to 4 s each on 4 vCPUs, summing to 6.8 min.", "Its runs, timed or not, include those on the perfect crystal, and any on an element, but not those behind its hull of competing phases."]}}